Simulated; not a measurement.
{"material": "amorphous Ge₃₂Sb₃₂Se₃₆", "family": "infrared chalcogenide glasses", "design": {"base": "Ge", "second": "Se", "second_percent": 36, "third": "Sb", "third_percent": 32, "fourth": null, "fourth_percent": 0}, "nominal_atomic_percent": {"Ge": 32.0, "Sb": 32.0, "Se": 36.0}, "method": "One cell of this glass, which learned potentials quenched from the melt and DFT then relaxed. One cell's values scatter about the glass's. The melts were cooled under a load, which was chosen to bring six trial glasses near their measured densities. So fast a quench leaves more disorder than a real glass has, and the composition may really crystallise or unmix. VASP then calculated the cells in r²SCAN+rVV10 at one k-point, without spin. A learned potential proposes how the ions follow a strain or a field, and directions in which it slides are pinned. That can leave one cell's modulus a fifth too high. The moduli are Voigt's averages, an upper bound. Neighbours are counted within 0.4 Å of the sum of their covalent radii but not across four-membered rings, and their means are over the atoms. The mean bond length averages each kind of bond's median. The formation energy is from the elements' crystals and molecules, with no correction. The electrons' responses are plain r²SCAN's. The spectrum is of independent electrons on a finer mesh, with the empty bands raised by HSE06's shift. Tauc's line is fitted where α is 100,000 to 400,000 per cm. The index is at 1550 nm, from that spectrum alone. The index leaves out the defects' absorption, below the Tauc gap or under 0.25 eV in r²SCAN. A nearly gapless cell's index can be a fifth from the others'.", "check_against_measurements": {"summary": "Against measurements on chalcogenide films and glasses, this method's mean error, and its root-mean-square error in a change, were: density 3% low and 4% (32 cases, and 1 with no value); Young's modulus 14% low and 20% (32 cases); index 7% high and 11% (18 cases); dielectric constant κ 4% high and 24% (8 cases, and 2 with no value); Tauc gap 22% low and 29% (27 cases). Over amorphous materials of all sorts, they were 1% high and 2% for 50 bond lengths, and 1% high and 13% for 53 coordination numbers. Between like materials the Tauc gap did no better than predicting no change. There were too few cases to judge dielectric constant κ. No formation energy or thermal conductivity was compared.", "properties": {"density": {"bar": "met", "least_change_taken_as_resolved": "10%"}, "Young's modulus": {"bar": "missed, with an error in a change of 20%, against a bar of 13% and 44% for predicting no change", "least_change_taken_as_resolved": "22%"}, "refractive index": {"bar": "missed, with an error in a change of 11%, against a bar of 3.5% and 22% for predicting no change", "least_change_taken_as_resolved": "13%"}, "mean bond length": {"bar": "missed, with an error in a change of 2.7% among films, against a bar of 2% and 22% for predicting no change", "least_change_taken_as_resolved": "4%"}, "mean coordination number": {"bar": "missed, with an error in a change of 13% (15% among films), against a bar of 10% and 69% for predicting no change", "least_change_taken_as_resolved": "17%"}}, "failed": {"Tauc gap, between like materials": "an error in a change of 29%, against a bar of 9% and 24% for predicting no change"}}, "atoms_in_the_cell": {"Ge": 32, "Sb": 32, "Se": 36}, "density_g_per_cm3": 5.27, "youngs_modulus_gpa": 32.323, "mean_coordination": 3.04, "mean_bond_length_angstrom": 2.601, "formation_energy_ev_per_atom": -0.045, "bulk_modulus_gpa": 23.523, "shear_modulus_gpa": 12.716, "failures": [], "structure_from_the_learned_potential": {"cubic_cell_side_angstrom": 14.156, "positions_angstrom": {"Ge": [[11.652, 10.378, 13.424], [11.306, 9.504, 1.561], [13.146, 2.801, 9.951], [0.344, 3.539, 7.969], [1.268, 6.237, 1.593], [9.718, 2.406, 1.796], [7.504, 10.046, 6.344], [1.766, 8.532, 8.547], [5.451, 3.741, 12.333], [8.39, 11.051, 4.287], [2.28, 3.189, 10.996], [9.028, 6.524, 13.042], [13.404, 8.144, 11.207], [2.34, 8.083, 4.709], [10.713, 5.78, 0.623], [8.122, 2.361, 14.045], [9.407, 9.107, 3.089], [6.272, 10.684, 10.01], [0.918, 1.893, 6.166], [10.475, 12.55, 13.381], [12.272, 4.743, 11.285], [11.258, 0.496, 1.493], [8.706, 4.88, 11.193], [4.762, 13.013, 13.092], [11.181, 11.368, 6.715], [4.336, 7.24, 3.407], [7.221, 8.183, 12.693], [4.656, 1.182, 7.715], [4.481, 8.518, 1.252], [6.799, 11.817, 12.149], [6.708, 6.859, 4.188], [3.786, 10.439, 10.136]], "Sb": [[10.797, 8.388, 11.869], [8.274, 7.487, 6.488], [10.617, 7.504, 4.811], [13.961, 13.478, 9.278], [9.781, 9.055, 9.284], [2.252, 11.104, 2.046], [6.063, 12.298, 3.488], [7.267, 12.124, 8.023], [12.53, 1.019, 5.689], [0.073, 10.452, 12.488], [2.271, 2.965, 4.083], [12.623, 9.424, 5.493], [5.009, 11.133, 1.07], [12.966, 5.331, 6.599], [10.032, 4.722, 3.015], [13.505, 0.31, 2.971], [12.441, 3.659, 4.26], [6.89, 4.149, 6.463], [8.39, 1.681, 6.306], [6.332, 4.729, 9.99], [1.732, 10.726, 4.843], [5.848, 1.012, 2.993], [9.396, 2.343, 11.612], [10.546, 5.846, 9.544], [4.274, 11.736, 5.806], [0.121, 3.031, 2.164], [2.802, 0.239, 3.209], [9.947, 11.916, 9.093], [5.594, 1.135, 11.639], [0.432, 12.837, 0.6], [7.34, 2.023, 9.481], [7.108, 8.211, 9.996]], "Se": [[3.456, 1.263, 10.207], [0.373, 2.027, 11.75], [5.273, 9.361, 5.962], [12.001, 0.257, 13.359], [12.418, 7.436, 0.897], [6.76, 4.34, 0.098], [0.014, 6.02, 11.956], [2.96, 11.929, 11.764], [5.049, 7.436, 13.347], [8.694, 1.184, 3.586], [2.61, 7.071, 6.886], [0.492, 6.884, 3.848], [13.337, 12.569, 6.864], [8.762, 13.195, 11.75], [2.062, 4.681, 9.164], [4.439, 3.441, 6.824], [2.057, 8.709, 0.784], [6.659, 0.553, 0.413], [12.797, 10.583, 3.103], [6.731, 4.47, 3.886], [3.004, 8.181, 10.549], [2.264, 0.525, 0.624], [11.845, 0.874, 9.409], [7.722, 7.713, 2.139], [9.759, 12.762, 1.487], [6.257, 0.317, 5.737], [3.204, 4.262, 12.885], [10.846, 4.097, 7.636], [10.006, 12.651, 5.027], [2.457, 0.162, 6.843], [13.56, 8.195, 8.778], [7.736, 10.269, 13.769], [11.598, 3.916, 13.496], [12.711, 11.704, 10.732], [3.553, 5.394, 2.158], [2.283, 10.865, 8.235]]}}, "structure_relaxed_by_dft": {"cubic_cell_side_angstrom": 14.187, "positions_angstrom": {"Ge": [[11.98, 10.484, 13.618], [11.262, 9.429, 1.596], [13.199, 2.833, 10.051], [0.301, 3.614, 8.053], [1.304, 5.91, 1.784], [9.641, 2.429, 1.8], [7.664, 10.207, 6.302], [1.873, 8.494, 8.531], [5.507, 3.848, 12.291], [8.442, 11.302, 4.214], [2.277, 3.323, 11.04], [9.264, 6.837, 12.949], [13.905, 8.215, 11.293], [2.456, 7.932, 4.806], [10.685, 5.84, 0.563], [8.079, 2.347, 14.036], [9.452, 9.2, 3.254], [6.272, 10.902, 10.063], [0.832, 1.905, 6.32], [10.528, 12.504, 13.449], [12.336, 4.78, 11.35], [11.217, 0.537, 1.614], [8.816, 5.026, 11.256], [4.918, 13.451, 13.196], [11.274, 11.383, 6.801], [4.372, 7.256, 3.346], [7.277, 8.349, 12.802], [4.675, 1.136, 7.599], [4.376, 8.622, 1.206], [6.789, 12.017, 12.245], [6.707, 6.959, 4.229], [3.766, 10.664, 9.968]], "Sb": [[11.169, 8.541, 11.918], [8.197, 7.524, 6.565], [10.546, 7.421, 4.947], [14.134, 13.571, 9.309], [9.807, 9.183, 9.478], [1.505, 10.559, 1.953], [5.88, 12.023, 2.765], [7.477, 12.232, 8.1], [12.434, 1.008, 5.85], [0.809, 10.967, 12.431], [2.041, 2.922, 4.145], [12.624, 9.32, 5.623], [4.007, 11.241, 0.722], [12.891, 5.336, 6.615], [9.924, 4.813, 2.989], [13.357, 0.186, 3.219], [12.258, 3.615, 4.317], [6.945, 4.034, 6.413], [8.356, 1.473, 6.106], [6.476, 4.826, 9.95], [1.746, 10.528, 4.845], [5.529, 0.723, 3.064], [9.502, 2.466, 11.706], [10.669, 5.921, 9.555], [4.305, 11.762, 5.193], [14.061, 2.843, 2.237], [2.516, 0.124, 3.454], [10.116, 12.011, 9.207], [5.598, 1.289, 11.472], [0.016, 12.753, 0.467], [7.521, 2.089, 9.499], [7.08, 8.401, 10.13]], "Se": [[3.47, 1.477, 10.076], [0.446, 2.053, 11.824], [5.361, 9.566, 6.057], [12.025, 0.289, 13.467], [12.463, 7.355, 1.089], [6.757, 4.342, 0.073], [0.047, 5.952, 12.138], [2.819, 12.388, 11.327], [5.193, 7.394, 13.469], [8.572, 1.048, 3.489], [2.884, 6.995, 6.979], [0.602, 6.663, 4.051], [13.436, 12.65, 6.894], [8.853, 13.261, 11.801], [2.055, 4.793, 9.199], [4.471, 3.29, 6.462], [1.948, 8.239, 0.675], [6.744, 0.423, 0.45], [12.751, 10.462, 3.231], [6.867, 4.539, 3.865], [3.114, 8.386, 10.582], [2.088, 0.21, 0.804], [11.965, 0.873, 9.491], [7.711, 7.88, 2.234], [9.808, 12.78, 1.513], [6.221, 0.021, 5.686], [3.276, 4.34, 12.918], [10.821, 4.063, 7.725], [10.213, 12.738, 5.142], [2.446, 0.172, 6.859], [13.768, 7.963, 8.802], [7.605, 10.453, 13.884], [11.594, 3.929, 13.531], [13.095, 11.649, 10.717], [3.668, 5.289, 2.235], [2.265, 10.811, 8.051]]}}, "run_times": ["melt and quench on a learned NEP in LAMMPS, and an anneal on PET-MAD-S 1.6, 6 runs (100 atoms): 1,137 to 1,495 s each on 4 vCPUs (AMD EPYC).", "r²SCAN+rVV10 relaxation in VASP, 6 runs (100 atoms): 677 to 2,451 s each on 16 vCPUs (AMD EPYC, Intel Xeon).", "r²SCAN response to a field in VASP, with no result, 2 runs: 5,318 to 7,574 s each on 16 vCPUs (AMD EPYC).", "r²SCAN+rVV10 elastic constants in VASP, 6 runs (100 atoms): 676 to 1,448 s each on 16 vCPUs (AMD EPYC, Intel Xeon).", "HSE06 levels in VASP, 4 runs (100 atoms): 151 to 381 s each on 16 vCPUs (AMD EPYC, Intel Xeon).", "r²SCAN optical spectrum in VASP, 4 runs (100 atoms): 546 to 783 s each on 16 vCPUs (AMD EPYC, Intel Xeon).", "r²SCAN response to a field in VASP, 2 runs (100 atoms): 2,819 to 4,186 s each on 16 vCPUs (AMD EPYC).", "r²SCAN+rVV10 force constants in VASP, 2 runs (100 atoms): 653 to 711 s each on 16 vCPUs (AMD EPYC, Intel Xeon)."]}